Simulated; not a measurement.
{"formula": "Ca3YTi4O12", "space_group": "Pm", "property": "surface energy and work function", "of": {"face": "(1 0 0)", "terminations": ["2 O, with O at 0.72 Å beneath it as cut", "2 O, with O at 0.63 Å, CaYTi2 at 1.07 Å, O at 1.51 Å, 2 O at 2.15 Å, 2 O at 2.66 Å and O at 3.23 Å beneath it as cut"]}, "method": {"name": "r²SCAN on a slab", "program": "dft", "known_error": "In our r²SCAN tests on four faces of Fe and Ni, work functions were 0.25 to 1.0 eV too low, and Fe's mean surface energy matched measurement; other magnets' are untested."}, "notes": ["The slab was started in the crystal's magnetic order, and no other was tried at the face.", "The surface stress is rough: in our test on one face of a metal, it went from 0.8 to 1.9 N/m with the mesh and the thickness.", "The cut breaks 9.5 Ca–O (2.33 to 2.57 Å), 9.5 Ti–O (1.99 to 2.00 Å) and 4.8 Y–O (2.47 Å) bonds per nm², for the two new faces together.", "The slab's two sides differ, so its energy and stress are their means, and any pair of numbers is in the order of the terminations.", "The slab's atoms weren't shaken in DFT, so any distortion that orders the orbitals at the face may have been missed. In our tests with a U on six faces whose ions have a choice of orbitals, shaking lowered two surface energies, by 12 and 23%.", "The slab is bare and stoichiometric. A learned potential (PET-OMat) chose its cut and starting positions, from which r²SCAN relaxed it, with its middle held. A reconstruction may have been missed, and no other thickness was tried.", "The remaining notes are on the crystal's structure and ground state.", "Without a U, r²SCAN can turn an insulating oxide or halide with moments into a metal.", "r²SCAN can give a metal moments that are too large, or that the real one lacks, and can choose the wrong order."], "caution": "Some of these results are doubtful; see the notes after them.", "values": {"mean_surface_energy_J_per_m2": 1.33, "work_function_eV": [2.94, 2.76], "mean_tensile_surface_stress_averaged_over_directions_N_per_m": 1.5, "outer_atoms_move_out_from_slab_middle_A": [{"O": -0.22}, {"O": -0.18}]}, "structure": {"cell": {"a": 5.349, "b": 7.635, "c": 5.487, "beta": 90.17}, "sites": [["Ca", "1a", 0, 0, 0], ["Ca", "1a", 0.4803, 0, 0.4961], ["Ca", "1b", 0.5023, 0.5, 0.5925], ["Y", "1b", 0.9796, 0.5, 0.1036], ["Ti", "2c", 0.4888, 0.2482, 0.0432], ["Ti", "2c", 0.9934, 0.2482, 0.5478], ["O", "1a", 0.5691, 0, 0.0661], ["O", "1a", 0.9092, 0, 0.5673], ["O", "1b", 0.0739, 0.5, 0.5173], ["O", "1b", 0.3961, 0.5, 0.0212], ["O", "2c", 0.1943, 0.2127, 0.2487], ["O", "2c", 0.2886, 0.2078, 0.7492], ["O", "2c", 0.7029, 0.2985, 0.331], ["O", "2c", 0.7919, 0.2996, 0.8429]], "relaxed_in": "r²SCAN", "starting_structure": "a calculated one from the Materials Project", "slab": {"atoms": 40, "thickness_A": 10.7, "surface_cell": {"a": 5.49, "b": 7.64, "gamma": 90.0}}}, "ground_state": {"method": "r²SCAN", "program": "dft", "energy_above_hull_meV_per_atom": 0, "magnetic_order": "ferromagnetic", "kind_of_order_is_decided_in_this_method": false}, "notes_on_the_results": {"notes": ["In r²SCAN+U (U = 1.4 eV on Ti) the crystal is a metal. Here it's relaxed and cut without the U, which our slabs keep only for closed shells, or for magnets with a clear gap. The slab's d or f electrons may still have settled in other orbitals than the crystal's, which isn't checked directly.", "Another cut of this face gives 1.35 J/m², as the mean of its two sides.", "The remaining notes are on the crystal's structure and ground state.", "The magnetic order is undecided, since the lowest states are too close to rank with confidence.", "The ground state's Fermi level lies about 0.5 eV above a gap of about 3.0 eV, with 1 electron between them for every 20 atoms. A functional without exact exchange, or a high symmetry, can spread out a carrier that the real crystal traps."]}, "run_times": {"this_property": ["The learned potential PET-OMat, first guess at the structure, which DFT may not use (20 atoms): 7 s on 4 vCPUs (AMD EPYC).", "The learned potential PET-OMat, screening and relaxations of candidate slabs, 3 runs (at most 96 atoms): from 1.7 min (1 face) to 5.1 min (13 faces) on 16 vCPUs (AMD EPYC), summing to 9.1 min.", "r²SCAN relaxation in a fixed cell, 5 runs (40 atoms, spin-polarised, cell with vacuum): from 88 s (35 k-points, 6 steps) to 3.2 min (49 k-points, 6 steps) on 16 vCPUs (AMD EPYC), summing to 9.5 min.", "r²SCAN single point, 8 runs (spin-polarised): from 2.0 min (40 atoms, 80 k-points, cell with vacuum) to 4.5 min (40 atoms, 110 k-points, cell with vacuum) on 16 vCPUs (AMD EPYC), summing to 21 min.", "Together these used 11 vCPU-hours.", "These runs were for 5 cuts of its faces together."]}}